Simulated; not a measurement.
{"formula": "ScNi5P", "space_group": "P4/mmm", "property": "electric field gradients and quadrupole couplings", "method": {"name": "r²SCAN", "program": "our DFT code", "known_error": "In our tests on 74 crystals, 83 quadrupole couplings of various elements lay typically 10% from the measured ones, and within 25% four times in five, though small ones can be far off."}, "notes": ["The gradients are for atoms at rest. Vzz is the tensor's principal value of largest size. A coupling is the size of eQVzz/h, for the isotope's tabulated quadrupole moment Q (Stone, IAEA, INDC(NDS)-0833, 2021). A site's number counts its element's sites in the structure's order."], "caution": "Some of these results are doubtful; see the notes after them.", "structure": {"cell": {"a": 3.637, "c": 6.374}, "sites": [["Sc", "1a", 0, 0, 0], ["Ni", "1c", 0.5, 0.5, 0], ["Ni", "4i", 0, 0.5, 0.2978], ["P", "1d", 0.5, 0.5, 0.5]], "relaxed_in": "r²SCAN", "starting_structure": "a calculated one from the Alexandria database"}, "values": {"sites": {"Sc": {"Vzz_1e21_V_per_m2": 0.08, "asymmetry": 0.0, "Vzz_axis": "along c", "isotope": "45Sc", "quadrupole_coupling_size_MHz": 0.441, "highest_NQR_line_MHz": 0.094}, "Ni1": {"Vzz_1e21_V_per_m2": -2.74, "asymmetry": 0.0, "isotope": "61Ni", "quadrupole_coupling_size_MHz": 10.7, "highest_NQR_line_MHz": 5.37}, "Ni2": {"Vzz_1e21_V_per_m2": 0.8, "asymmetry": 0.46, "isotope": "61Ni", "quadrupole_coupling_size_MHz": 3.12, "highest_NQR_line_MHz": 1.61}, "P": {"Vzz_1e21_V_per_m2": 2.33, "asymmetry": 0.0}}}, "ground_state": {"method": "r²SCAN", "program": "our DFT code", "energy_above_hull_meV_per_atom": 65, "magnetic_order": "none"}, "notes_on_the_results": {"notes": ["The gradient at Ni1 and Ni2 is less sure than the known error says. In our repeats of gradients over 0.3 × 10²¹ V/m² that passed our other checks, our DFT code's and VASP's sizes differed by over a quarter at 17 of 48 sites of Ni and 12 of 44 of Ir, against 4% of all others.", "At Ni1, Ni2 and P, a coarser mesh of k-points may change the gradient by up to a quarter, or by 0.04 × 10²¹ V/m² where it is small."]}, "run_times": {"this_property": ["Our DFT code, r²SCAN single point with electric field gradients (7 atoms, 4,356 k-points): 16 s on 16 vCPUs (AMD EPYC).", "Our DFT code, r²SCAN single point with electric field gradients (7 atoms, 2,250 k-points): 30 s on 4 vCPUs (AMD EPYC).", "Together these used 6.3 vCPU-minutes."]}}